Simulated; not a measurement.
{"material": "amorphous Al₁O₀.₃₃N₀.₇₈ on monolayer MoS₂", "family": "amorphous insulators on monolayer channels", "design": {"channel": "MoS2", "host": "Al", "guest": null, "share": 0.3, "nitrogen": 0.7}, "what": "one periodic stack of amorphous Al₁O₀.₃₃N₀.₇₈ and monolayer MoS₂, with two interfaces", "formula": "Al72Mo12H8N58O25S24", "method": "A stack is periodic, with one perfect trigonal prismatic sheet of 12 formula units between the two faces of a film of the insulator. The film was melted and quenched alone by the learned potential PET-MAD, with every mass set to 25 u, and four hydrogens on each face, which extra anions balance (two H₂O in an oxide). Restraints kept it within 21 Å, the anions apart, and each hydrogen on an anion near its face. That potential, with D3's dispersion, laid the sheet on the film and set the stack's height. Then r²SCAN+rVV10 relaxed its atoms for up to about eight steps at Γ, and r²SCAN at one other k-point lined up the sheet and the film's middle by the potentials at their atoms. The insulator's edges are medians over 6 cells of the glass alone, which PET-MAD quenched and r²SCAN relaxed. They are from PBE0 with 1/ε∞ of exact exchange, in one snapshot of PET-MAD's zero-point and 300 K vibrations. The sheet is cut from the 2H crystal, as r²SCAN+rVV10 relaxes that. Its edges are the free sheet's in HSE06, each moved as spin–orbit coupling moves r²SCAN's. The code is our DFT code, but for the crystal, the spin–orbit shifts and the glass's ε∞, which are VASP's.", "check_against_measurements": {"summary": "This method failed its check, against 20 barriers for holes by photoemission on MoS₂ and WS₂ of one or more layers. A change of insulator was 1.31 eV off (root mean square), where 0.5 was allowed and predicting no change gives 1.28. The values were 1.0 eV off, and the worst, one each of TiO₂ and ZnO, 2.5 eV. Three changes of channel on silica were 0.95 eV off, against 0.57. Six conduction edges by internal photoemission were from 0.4 eV too low to 1.4 eV too high. These figures are from before hydrogen was tethered to the anions in the melt. The channel's gap, which the barrier for electrons subtracts, is unchecked, as are the density, the permittivity and the bonds.", "properties": {}}, "caveats": ["The barriers rest on the dipoles of the film's faces, which the potential and the assumed amount of hydrogen set, and the standard errors leave that out. The potential feels no long-range field, and nothing keeps a film unpolarised. So a stack's barriers are for the film's middle, between faces whose own can differ by 2 eV. An insulator that is grown on a sheet may meet it quite differently, and its screening of the sheet's gap isn't included.", "A stack has a gap if r²SCAN gives it over 0.3 eV at its one k-point. The others are averaged in, and the mean is unsound if they are the majority.", "By our own rule, a cell is partly crystallised if its cations' strongest Bragg peak is over half a perfect crystal's. Glassy ones have 0.15 to 0.4 of it, and some lie between.", "The hybrid's gaps of these glasses can miss those of real films by about 2 eV either way. Silica's is 9.9 eV against a measured 8.9 (Afanas'ev and Stesmans, 2000).", "The quick quench leaves defects in some films, such as molecules of water, or silicon with under four anions."], "this_stack": {"electron_barrier_ev": 1.56, "hole_barrier_ev": 0.713, "r2scan_gap_at_one_k_point_ev": 0.88}, "mean_of_all_stacks": {"electron_barrier_ev": 1.55, "hole_barrier_ev": 0.725, "percent_with_a_gap": 93.75}, "partly_crystallised": false, "strongest_bragg_peak_of_the_cations": 0.142, "closest_pair_across_without_hydrogen": {"atoms": "S–N", "angstrom": 2.92}, "hydrogens_on_no_anion": 0, "oxygens_with_two_or_more_hydrogens": 0, "quench_ps": 14.7, "structure_from_learned_potential": {"lattice_angstrom": [[11.0, 0.0, 0.0], [-5.5, 9.526, 0.0], [0.0, 0.0, 26.166]], "sites_fractional": [["Mo", 0.1764, 0.6742, 0.0544], ["S", 0.8442, 0.3392, 0.9934], ["S", 0.8433, 0.3417, 0.1121], ["Mo", 0.3429, 0.0072, 0.0548], ["S", 0.0133, 0.677, 0.9934], ["S", 0.0077, 0.6733, 0.1127], ["Mo", 0.1764, 0.1739, 0.0531], ["S", 0.8454, 0.8431, 0.9933], ["S", 0.8422, 0.8394, 0.1126], ["Mo", 0.3432, 0.5068, 0.0526], ["S", 0.0097, 0.1737, 0.9938], ["S", 0.0109, 0.175, 0.1129], ["Mo", 0.5075, 0.8378, 0.0549], ["S", 0.1768, 0.5088, 0.994], ["S", 0.1769, 0.5064, 0.1128], ["Mo", 0.5083, 0.3387, 0.0511], ["S", 0.1777, 0.0071, 0.9944], ["S", 0.1751, 0.0079, 0.1133], ["Mo", 0.6762, 0.6768, 0.0515], ["S", 0.3411, 0.3397, 0.9925], ["S", 0.3447, 0.341, 0.1117], ["Mo", 0.8442, 0.0067, 0.054], ["S", 0.5076, 0.6749, 0.9931], ["S", 0.5094, 0.6712, 0.1127], ["Mo", 0.6762, 0.1723, 0.0533], ["S", 0.3429, 0.8415, 0.9967], ["S", 0.342, 0.8401, 0.1147], ["Mo", 0.846, 0.5079, 0.0514], ["S", 0.5082, 0.1697, 0.9935], ["S", 0.5117, 0.1767, 0.1125], ["Mo", 0.0098, 0.841, 0.0534], ["S", 0.6772, 0.5082, 0.9917], ["S", 0.6784, 0.5097, 0.1077], ["Mo", 0.0102, 0.3404, 0.0531], ["S", 0.6742, 0.0003, 0.9965], ["S", 0.6767, 0.0069, 0.1138], ["Al", 0.1974, 0.8872, 0.3784], ["N", 0.8218, 0.8912, 0.8556], ["N", 0.471, 0.5744, 0.6894], ["Al", 0.8423, 0.2605, 0.6106], ["Al", 0.1039, 0.1009, 0.3385], ["Al", 0.5425, 0.2223, 0.7888], ["Al", 0.8755, 0.9843, 0.6119], ["N", 0.7822, 0.4755, 0.3784], ["N", 0.3681, 0.9355, 0.3502], ["N", 0.2646, 0.2989, 0.6919], ["Al", 0.9692, 0.6455, 0.82], ["Al", 0.0313, 0.3755, 0.4697], ["Al", 0.073, 0.2605, 0.5703], ["Al", 0.7174, 0.4188, 0.6528], ["O", 0.0485, 0.8283, 0.6896], ["O", 0.5324, 0.4245, 0.8812], ["N", 0.4712, 0.0291, 0.4563], ["Al", 0.6348, 0.724, 0.387], ["O", 0.4288, 0.4171, 0.5862], ["O", 0.7952, 0.6235, 0.8296], ["Al", 0.0905, 0.9499, 0.64], ["N", 0.7656, 0.6051, 0.6553], ["Al", 0.9668, 0.9516, 0.4179], ["N", 0.778, 0.7874, 0.7411], ["N", 0.1901, 0.7679, 0.2606], ["N", 0.9657, 0.508, 0.4814], ["Al", 0.1302, 0.4036, 0.3512], ["N", 0.6958, 0.1317, 0.8931], ["N", 0.4055, 0.8157, 0.8902], ["Al", 0.5754, 0.9207, 0.6315], ["N", 0.1624, 0.3918, 0.5163], ["O", 0.7051, 0.1049, 0.6411], ["Al", 0.8453, 0.0579, 0.5007], ["Al", 0.5048, 0.09, 0.3863], ["O", 0.7712, 0.0146, 0.2668], ["O", 0.449, 0.5406, 0.4995], ["Al", 0.874, 0.694, 0.71], ["N", 0.5281, 0.8435, 0.6993], ["Al", 0.3203, 0.5762, 0.5194], ["Al", 0.636, 0.7448, 0.6911], ["O", 0.8936, 0.2042, 0.4527], ["N", 0.9237, 0.0493, 0.3682], ["Al", 0.5327, 0.2808, 0.2588], ["N", 0.5551, 0.1182, 0.7351], ["N", 0.6373, 0.404, 0.4771], ["N", 0.2244, 0.2884, 0.3555], ["N", 0.3961, 0.1024, 0.2485], ["Al", 0.8419, 0.4285, 0.3175], ["N", 0.3239, 0.7388, 0.4919], ["N", 0.0859, 0.8444, 0.8217], ["N", 0.2767, 0.5332, 0.3113], ["Al", 0.1185, 0.2395, 0.8605], ["N", 0.8863, 0.127, 0.566], ["Al", 0.1541, 0.5427, 0.6172], ["N", 0.9676, 0.8877, 0.5842], ["Al", 0.84, 0.3051, 0.8589], ["Al", 0.1527, 0.124, 0.7197], ["N", 0.2578, 0.0429, 0.7475], ["Al", 0.4578, 0.5735, 0.6188], ["N", 0.8395, 0.3685, 0.683], ["N", 0.8465, 0.6106, 0.2869], ["Al", 0.9484, 0.2042, 0.7766], ["Al", 0.3858, 0.4521, 0.3295], ["Al", 0.0322, 0.7666, 0.2809], ["Al", 0.5945, 0.9724, 0.7529], ["N", 0.4677, 0.8364, 0.2765], ["N", 0.9331, 0.2034, 0.8461], ["N", 0.0153, 0.9493, 0.2857], ["O", 0.8235, 0.7696, 0.4004], ["Al", 0.4291, 0.4553, 0.8372], ["Al", 0.7598, 0.1583, 0.2977], ["O", 0.6798, 0.7989, 0.3241], ["O", 0.6153, 0.4195, 0.2113], ["Al", 0.2479, 0.0375, 0.823], ["Al", 0.7308, 0.1895, 0.7029], ["Al", 0.1258, 0.8377, 0.7509], ["N", 0.789, 0.3808, 0.5823], ["N", 0.1072, 0.6515, 0.5789], ["Al", 0.2859, 0.6778, 0.2773], ["Al", 0.8467, 0.16, 0.3863], ["Al", 0.8026, 0.7161, 0.5983], ["N", 0.3515, 0.2729, 0.4692], ["Al", 0.0943, 0.0103, 0.537], ["Al", 0.4489, 0.7478, 0.8324], ["N", 0.0014, 0.5053, 0.852], ["N", 0.1555, 0.1003, 0.8648], ["Al", 0.6538, 0.4523, 0.8346], ["N", 0.7917, 0.0858, 0.7395], ["N", 0.9294, 0.3129, 0.3355], ["N", 0.5932, 0.9342, 0.8195], ["N", 0.9798, 0.6336, 0.7503], ["O", 0.0448, 0.7538, 0.3504], ["Al", 0.863, 0.6614, 0.3582], ["Al", 0.2961, 0.2082, 0.4046], ["N", 0.4762, 0.2356, 0.3897], ["N", 0.5115, 0.3828, 0.7812], ["Al", 0.5191, 0.8806, 0.4628], ["Al", 0.9999, 0.9361, 0.8534], ["Al", 0.8787, 0.9805, 0.7268], ["Al", 0.5874, 0.4098, 0.3638], ["Al", 0.2982, 0.9005, 0.4819], ["Al", 0.5119, 0.998, 0.8689], ["N", 0.5167, 0.3091, 0.668], ["N", 0.529, 0.5327, 0.3907], ["O", 0.7149, 0.3311, 0.8214], ["O", 0.7866, 0.5971, 0.5486], ["Al", 0.932, 0.5529, 0.5527], ["Al", 0.3079, 0.3349, 0.5269], ["Al", 0.5028, 0.4584, 0.456], ["O", 0.682, 0.9259, 0.4848], ["Al", 0.6532, 0.3946, 0.5474], ["N", 0.2896, 0.063, 0.6375], ["Al", 0.3632, 0.6761, 0.7175], ["O", 0.2397, 0.9725, 0.5288], ["N", 0.1877, 0.5688, 0.6845], ["N", 0.1898, 0.1871, 0.5699], ["N", 0.7107, 0.2856, 0.2726], ["Al", 0.4866, 0.2121, 0.4743], ["O", 0.1625, 0.7979, 0.4379], ["Al", 0.385, 0.0533, 0.5802], ["Al", 0.1664, 0.5018, 0.8106], ["O", 0.0448, 0.3526, 0.621], ["Al", 0.6201, 0.8241, 0.259], ["N", 0.4334, 0.105, 0.8437], ["O", 0.5402, 0.646, 0.8254], ["Al", 0.337, 0.2567, 0.6284], ["N", 0.6611, 0.0785, 0.3593], ["O", 0.5259, 0.8, 0.4023], ["N", 0.1518, 0.0217, 0.3932], ["O", 0.4973, 0.215, 0.5465], ["Al", 0.8036, 0.4628, 0.447], ["Al", 0.8493, 0.9451, 0.3102], ["O", 0.6538, 0.7038, 0.2307], ["N", 0.3376, 0.6175, 0.5882], ["N", 0.2484, 0.4151, 0.8452], ["N", 0.3085, 0.6681, 0.784], ["Al", 0.3554, 0.9348, 0.276], ["Al", 0.168, 0.394, 0.7], ["O", 0.0281, 0.0961, 0.7679], ["Al", 0.145, 0.6335, 0.4515], ["N", 0.444, 0.9283, 0.5892], ["N", 0.0562, 0.3818, 0.755], ["Al", 0.41, 0.1173, 0.6963], ["O", 0.1314, 0.4851, 0.4146], ["N", 0.69, 0.8166, 0.6216], ["O", 0.9776, 0.0035, 0.483], ["Al", 0.6715, 0.5667, 0.2556], ["Al", 0.7262, 0.7426, 0.8132], ["Al", 0.7665, 0.022, 0.8568], ["Al", 0.0021, 0.4968, 0.7182], ["Al", 0.3003, 0.7618, 0.5708], ["N", 0.5282, 0.4239, 0.2983], ["Al", 0.5117, 0.8875, 0.3459], ["Al", 0.4633, 0.4086, 0.7146], ["N", 0.9961, 0.0396, 0.6701], ["H", 0.3424, 0.0881, 0.2151], ["H", 0.0298, 0.9863, 0.2489], ["H", 0.6397, 0.4264, 0.1754], ["H", 0.7529, 0.3205, 0.237], ["H", 0.7087, 0.1421, 0.9314], ["H", 0.3123, 0.7673, 0.9084], ["H", 0.4458, 0.1744, 0.8723], ["H", 0.0477, 0.5401, 0.887]]}, "structure_after_r2scan": {"lattice_angstrom": [[11.0, 0.0, 0.0], [-5.5, 9.526, 0.0], [0.0, 0.0, 26.166]], "sites_fractional": [["Mo", 0.2772, 0.7398, 0.0532], ["S", 0.941, 0.4031, 0.9934], ["S", 0.9437, 0.4066, 0.113], ["Mo", 0.4428, 0.0719, 0.0549], ["S", 0.1102, 0.7393, 0.993], ["S", 0.1095, 0.7381, 0.1126], ["Mo", 0.2763, 0.2393, 0.0531], ["S", 0.944, 0.9061, 0.9937], ["S", 0.9433, 0.904, 0.1135], ["Mo", 0.4423, 0.5724, 0.0525], ["S", 0.1094, 0.2384, 0.9934], ["S", 0.1112, 0.2404, 0.1134], ["Mo", 0.6091, 0.905, 0.054], ["S", 0.2758, 0.5727, 0.9929], ["S", 0.2766, 0.5728, 0.1127], ["Mo", 0.6088, 0.4067, 0.0538], ["S", 0.2777, 0.0721, 0.9938], ["S", 0.2748, 0.0721, 0.1133], ["Mo", 0.7759, 0.7397, 0.0531], ["S", 0.4426, 0.4052, 0.9933], ["S", 0.4405, 0.4064, 0.1125], ["Mo", 0.9451, 0.0718, 0.0545], ["S", 0.6091, 0.74, 0.9928], ["S", 0.6082, 0.7377, 0.1125], ["Mo", 0.7765, 0.2386, 0.0543], ["S", 0.4447, 0.9077, 0.9946], ["S", 0.4422, 0.9041, 0.1143], ["Mo", 0.9431, 0.572, 0.0527], ["S", 0.6086, 0.2399, 0.9951], ["S", 0.6101, 0.2392, 0.1138], ["Mo", 0.1098, 0.9051, 0.0533], ["S", 0.775, 0.572, 0.9932], ["S", 0.7789, 0.5748, 0.1124], ["Mo", 0.1096, 0.4056, 0.0532], ["S", 0.7799, 0.0711, 0.996], ["S", 0.7768, 0.0715, 0.1142], ["Al", 0.1787, 0.876, 0.3781], ["N", 0.7954, 0.8714, 0.857], ["N", 0.4476, 0.5587, 0.6902], ["Al", 0.8201, 0.2465, 0.6128], ["Al", 0.0849, 0.0905, 0.3383], ["Al", 0.5141, 0.2024, 0.7894], ["Al", 0.8521, 0.9693, 0.6126], ["N", 0.7645, 0.4649, 0.3777], ["N", 0.3487, 0.924, 0.3494], ["N", 0.2387, 0.2831, 0.6912], ["Al", 0.943, 0.6272, 0.82], ["Al", 0.0108, 0.3636, 0.4704], ["Al", 0.0519, 0.2464, 0.5708], ["Al", 0.6916, 0.4015, 0.6531], ["O", 0.0228, 0.8117, 0.6898], ["O", 0.5092, 0.4079, 0.8816], ["N", 0.4502, 0.0167, 0.4557], ["Al", 0.6142, 0.7124, 0.3872], ["O", 0.403, 0.4019, 0.5866], ["O", 0.7688, 0.6049, 0.8291], ["Al", 0.0659, 0.933, 0.6405], ["N", 0.7437, 0.5881, 0.6546], ["Al", 0.9485, 0.9416, 0.4179], ["N", 0.7532, 0.7708, 0.7414], ["N", 0.1724, 0.759, 0.2597], ["N", 0.9465, 0.4966, 0.4812], ["Al", 0.1118, 0.3932, 0.3512], ["N", 0.6668, 0.1103, 0.8935], ["N", 0.3771, 0.7955, 0.8908], ["Al", 0.552, 0.9049, 0.6316], ["N", 0.1416, 0.3787, 0.5169], ["O", 0.6813, 0.0886, 0.6416], ["Al", 0.8252, 0.0462, 0.5012], ["Al", 0.4849, 0.0786, 0.3857], ["O", 0.7527, 0.0038, 0.267], ["O", 0.4281, 0.5261, 0.4989], ["Al", 0.8481, 0.6769, 0.71], ["N", 0.5013, 0.826, 0.699], ["Al", 0.3008, 0.5626, 0.5197], ["Al", 0.6109, 0.73, 0.6917], ["O", 0.8726, 0.1929, 0.4529], ["N", 0.9054, 0.0392, 0.3683], ["Al", 0.518, 0.2733, 0.257], ["N", 0.5292, 0.1009, 0.7353], ["N", 0.6173, 0.3883, 0.4761], ["N", 0.206, 0.2779, 0.3547], ["N", 0.3828, 0.0938, 0.2468], ["Al", 0.8261, 0.4193, 0.3169], ["N", 0.3039, 0.7259, 0.4917], ["N", 0.0592, 0.8264, 0.8219], ["N", 0.2581, 0.5227, 0.3108], ["Al", 0.092, 0.2199, 0.8604], ["N", 0.8648, 0.1144, 0.5667], ["Al", 0.1336, 0.5311, 0.6174], ["N", 0.9437, 0.8726, 0.5841], ["Al", 0.8133, 0.2863, 0.859], ["Al", 0.128, 0.1091, 0.7202], ["N", 0.2309, 0.0253, 0.7478], ["Al", 0.4336, 0.557, 0.6198], ["N", 0.8162, 0.3498, 0.6817], ["N", 0.8298, 0.6004, 0.2864], ["Al", 0.9223, 0.1874, 0.7771], ["Al", 0.3677, 0.4418, 0.3287], ["Al", 0.0144, 0.7575, 0.2803], ["Al", 0.5676, 0.9539, 0.7529], ["N", 0.4492, 0.8263, 0.276], ["N", 0.9061, 0.1844, 0.8466], ["N", 0.9963, 0.9394, 0.2855], ["O", 0.8048, 0.7593, 0.3998], ["Al", 0.4038, 0.4368, 0.8378], ["Al", 0.7419, 0.148, 0.2974], ["O", 0.6595, 0.7893, 0.3246], ["O", 0.6021, 0.4147, 0.2091], ["Al", 0.2201, 0.0182, 0.8234], ["Al", 0.7053, 0.1723, 0.7037], ["Al", 0.0992, 0.8206, 0.751], ["N", 0.7696, 0.3654, 0.5813], ["N", 0.0866, 0.6383, 0.5784], ["Al", 0.2674, 0.668, 0.2771], ["Al", 0.8274, 0.149, 0.3863], ["Al", 0.778, 0.7006, 0.5984], ["N", 0.3317, 0.2603, 0.4686], ["Al", 0.072, 0.9956, 0.5375], ["Al", 0.4216, 0.7278, 0.8326], ["N", 0.9735, 0.4852, 0.8518], ["N", 0.1295, 0.081, 0.8668], ["Al", 0.6282, 0.4338, 0.8342], ["N", 0.7654, 0.0678, 0.7401], ["N", 0.9107, 0.3018, 0.3352], ["N", 0.5666, 0.9142, 0.8195], ["N", 0.9539, 0.6166, 0.7502], ["O", 0.0265, 0.7443, 0.3494], ["Al", 0.8449, 0.6508, 0.3578], ["Al", 0.2784, 0.1973, 0.4039], ["N", 0.4573, 0.2247, 0.388], ["N", 0.4838, 0.363, 0.7817], ["Al", 0.4979, 0.8679, 0.4631], ["Al", 0.9738, 0.9166, 0.855], ["Al", 0.8543, 0.9641, 0.7276], ["Al", 0.5693, 0.3987, 0.3627], ["Al", 0.2775, 0.8879, 0.4819], ["Al", 0.4848, 0.9778, 0.8684], ["N", 0.4908, 0.2917, 0.6682], ["N", 0.5105, 0.5206, 0.3899], ["O", 0.6871, 0.3108, 0.8218], ["O", 0.7641, 0.5817, 0.5483], ["Al", 0.9107, 0.5393, 0.5531], ["Al", 0.287, 0.3206, 0.527], ["Al", 0.4834, 0.4451, 0.4555], ["O", 0.6634, 0.9144, 0.4831], ["Al", 0.6345, 0.3799, 0.5466], ["N", 0.2654, 0.0462, 0.6372], ["Al", 0.3373, 0.6565, 0.7179], ["O", 0.2181, 0.96, 0.5281], ["N", 0.163, 0.5534, 0.6847], ["N", 0.1677, 0.1721, 0.5695], ["N", 0.6948, 0.2766, 0.2716], ["Al", 0.4649, 0.1978, 0.4747], ["O", 0.1432, 0.7849, 0.4373], ["Al", 0.3635, 0.0395, 0.5803], ["Al", 0.1407, 0.4822, 0.8098], ["O", 0.0288, 0.3374, 0.6233], ["Al", 0.6027, 0.8154, 0.2592], ["N", 0.4048, 0.0836, 0.8439], ["O", 0.5142, 0.6276, 0.8258], ["Al", 0.312, 0.2404, 0.6284], ["N", 0.6421, 0.0679, 0.3588], ["O", 0.5048, 0.788, 0.402], ["N", 0.133, 0.011, 0.3927], ["O", 0.4758, 0.2019, 0.5464], ["Al", 0.7847, 0.4507, 0.4466], ["Al", 0.8301, 0.934, 0.3106], ["O", 0.6397, 0.6974, 0.2311], ["N", 0.3172, 0.6051, 0.5884], ["N", 0.2223, 0.3958, 0.8455], ["N", 0.2819, 0.6503, 0.7843], ["Al", 0.3384, 0.9252, 0.2751], ["Al", 0.1345, 0.3722, 0.6962], ["O", 0.0039, 0.0814, 0.7685], ["Al", 0.1261, 0.6212, 0.4519], ["N", 0.4244, 0.9154, 0.5876], ["N", 0.0301, 0.3634, 0.7541], ["Al", 0.3841, 0.1001, 0.6967], ["O", 0.1126, 0.473, 0.4149], ["N", 0.6672, 0.8021, 0.6218], ["O", 0.9571, 0.9918, 0.4831], ["Al", 0.6562, 0.5589, 0.2549], ["Al", 0.7003, 0.7246, 0.8137], ["Al", 0.7402, 0.0022, 0.8568], ["Al", 0.9776, 0.481, 0.7181], ["Al", 0.2797, 0.7484, 0.5705], ["N", 0.5111, 0.4149, 0.2967], ["Al", 0.493, 0.8767, 0.3456], ["Al", 0.4363, 0.3908, 0.7148], ["N", 0.9716, 0.0233, 0.6706], ["H", 0.3242, 0.0784, 0.2147], ["H", 0.0097, 0.976, 0.2487], ["H", 0.6478, 0.4194, 0.1771], ["H", 0.7385, 0.3098, 0.2361], ["H", 0.6744, 0.1172, 0.932], ["H", 0.2827, 0.7503, 0.9085], ["H", 0.4175, 0.1526, 0.8727], ["H", 0.0214, 0.5204, 0.8865]]}, "definitions": "The barrier for holes is the channel's valence edge less the insulator's, and that for electrons is the insulator's conduction edge less the channel's. By our own rule, the glass's valence edge passes over one filled level for every 20 anions, which in oxides usually puts it 0.2 to 0.7 eV under the highest, and with nitrogen can put it further. Its conduction edge passes over up to as many empty levels that are spread over fewer than ten atoms.", "run_times": ["r²SCAN and HSE06 on the channel in our DFT code, 2 runs (3 to 12 atoms): 8 to 30 s each on 16 vCPUs (AMD EPYC, Intel Xeon).", "melt, quench and vibrations of the glass with PET-MAD, 6 runs (135 atoms): 2,981 to 3,969 s each on 4 vCPUs (AMD EPYC).", "r²SCAN relaxation of the glass in our DFT code, 6 runs (135 atoms): 101 to 313 s each on 16 vCPUs (AMD EPYC, Intel Xeon).", "levels of the glass in our DFT code, once with HSE06 and twice with dielectric-dependent PBE0, 6 runs (135 atoms): 125 to 267 s each on 16 vCPUs (AMD EPYC).", "melt and quench of the film with PET-MAD, 16 runs (163 atoms): 945 to 3,179 s each on 4 vCPUs (AMD EPYC, Intel Xeon).", "relaxation of the sheet on the film with PET-MAD and D3, 16 runs (199 atoms): 350 to 1,351 s each on 4 vCPUs (AMD EPYC, Intel Xeon).", "r²SCAN+rVV10 relaxation of the stack in our DFT code, 16 runs (199 atoms): 61 to 206 s each on 16 vCPUs (AMD EPYC, Intel Xeon)."]}